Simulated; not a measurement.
{"formula": "Ag2PbF6", "space_group": "P-1", "property": "effective masses", "method": {"name": "r²SCAN+rVV10 without spin–orbit coupling or phonons, as the bare bands' conductivity masses, averaged over each edge's carriers at 300 K", "program": "The DFT code and BoltzTraP2 26.3.1", "known_error": "We have no test on magnets, whose masses depend strongly on the functional."}, "notes": ["By the lengths of its bonds it only just counts as layered, so the mass within its layers needn't be that of separate sheets.", "A carrier's mass is the harmonic mean over directions.", "The distance to the next band is the least at one k-point, among the states within 0.1 eV of the edge.", "Spin–orbit coupling on its heavy atoms can change the masses markedly.", "The moments are held in their order, which a real crystal may have lost at 300 K. Another order, even of nearly the same energy, can halve or double a heavy mass.", "Values are capped at 50 mₑ. A heavier mass is only rough, and the interpolation's noise can make it far too light.", "The remaining notes are on the crystal's structure and ground state.", "Without a U, the gap in r²SCAN+rVV10 of a compound with moments on an open d shell can be several times too narrow.", "r²SCAN+rVV10 can choose the wrong magnetic order, or give one to a crystal that really has none."], "caution": "Some of these results are doubtful; see the notes after them.", "structure": {"cell": {"a": 4.168, "b": 5.409, "c": 6.709, "alpha": 111.01, "beta": 100.98, "gamma": 93.81}, "sites": [["Ag", "2i", 0.438, 0.2947, 0.6788], ["Pb", "1a", 0, 0, 0], ["F", "2i", 0.0578, 0.7265, 0.3048], ["F", "2i", 0.3365, 0.2569, 0.3565], ["F", "2i", 0.4767, 0.7502, 0.0189]], "relaxed_in": "r²SCAN+rVV10", "starting_structure": "a calculated one from the Alexandria database"}, "values": {"electron_mass_mₑ": 2.3, "electron_masses_by_direction_mₑ": {"at 3° from a": 0.91, "at 13° from the normal to the ab plane": 5.0, "at 10° from the normal to the ac plane": 43}, "electron_mass_within_layers_mₑ": 1.6, "electron_density_of_states_mass_mₑ": 9.9, "effective_density_of_conduction_states_at_300_K_per_cm3": 7.8e+20, "distance_to_the_next_conduction_band_of_its_spin_eV": 0.01, "hole_mass_mₑ": 1.7, "hole_masses_by_direction_mₑ": {"along a": 0.58, "at 3° from the normal to the ab plane": 14, "at 5° from b": "over 50"}, "hole_mass_within_layers_mₑ": 1.1, "hole_density_of_states_mass_mₑ": 8.7, "effective_density_of_valence_states_at_300_K_per_cm3": 6.4e+20, "distance_to_the_next_valence_band_of_its_spin_eV": 0.01}, "ground_state": {"method": "r²SCAN+rVV10", "program": "dft", "energy_above_hull_meV_per_atom": 62, "magnetic_order": "antiferromagnetic"}, "notes_on_the_results": {"notes": ["Holes: 0.58 mₑ along a, 14.2 at 3° from the normal to the ab plane and 61 at 5° from b, with a harmonic mean of 1.66. Within the layers the mass runs from 0.58 mₑ along a to 16.5 at 12° from c, with a harmonic mean of 1.12. Their density-of-states mass, with all bands and valleys, is 8.69 mₑ. At the edge's own wavevector, the next band of its spin lies 0.11 eV lower. Among the states within 0.1 eV of the edge, that vertical distance falls to about 0.01 eV.", "The gap of these bands, 0.86 eV, is well under HSE06's, 2.34, so their edges may be other states than the real ones, or have other shapes.", "The magnetic cell is twice as large as the crystal's primitive cell. That folds the bands, so the next band can be the same one, brought from another wavevector.", "The remaining notes are on the crystal's structure and ground state.", "The crystal's relaxation began in space group C2/m with 9 atoms in the primitive cell, and didn't keep that symmetry.", "Another structure of this formula, one from Alexandria in space group P2_1/c, lies 18 meV per atom below the crystal."]}, "run_times": {"this_property": ["r²SCAN+rVV10 single point with band energies, 6 runs (18 atoms, 150 k-points, spin-polarised): from 20 s (bands at 1 k-point) to 80 s (bands at 268 k-points) on 16 vCPUs (Intel Xeon), summing to 6.2 min.", "BoltzTraP2, band interpolation and Boltzmann transport (18 atoms, 10 bands, 630 irreducible k-points): 11 s on 4 vCPUs (Intel Xeon).", "Together these used 1.7 vCPU-hours."]}}